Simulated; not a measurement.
{"formula": "NiB2S4O16", "space_group": "C2/c", "property": "dielectric response", "method": {"name": "r²SCAN+U (U = 2.4 eV on Ni) finite displacements for the vibrations and the Born charges, by forces and Berry phases, and HSE06 perturbation theory for the electronic permittivity, at 0 K, in its magnetic order", "program": "dft", "known_error": "In our tests of this method on magnetic insulators in which HSE06 gave a value, most of them with a U, the electronic permittivity was typically 5% from the measured one (12 crystals, whose mean errors reached 10%), and the static one typically 7% (15, many measured at room temperature, whose mean errors reached 21%)."}, "notes": ["Perturbation theory here doesn't take r²SCAN with spin, so the electronic permittivity is HSE06's, on the same structure.", "The indices and the reflectance, at normal incidence, hold well below the gap and above the vibrations, and the polarisability is by Clausius and Mossotti's relation. A single permittivity is a mean over directions, and the single index and the reflectance follow from the mean electronic permittivity. The principal indices are listed lowest first, and the birefringence is their spread.", "Tensors have x along a and y in the plane of a and b, and a Born tensor is that of the atom at its site's listed position, with a row for each direction of the field. An element's sites are numbered in the structure's order.", "The listed frequencies are harmonic, at Γ and transverse, with each degenerate set given once. Stability away from Γ wasn't calculated.", "The remaining notes are on the crystal's structure and ground state.", "In our tests on oxides of divalent Mn or Ni, the gap in r²SCAN with a U was mostly too narrow, by up to 1.8 eV.", "r²SCAN+U can choose the wrong magnetic order, or give one to a crystal that really has none."], "caution": "Some of these results are doubtful; see the notes after them.", "values": {"static_permittivity": 4.69, "electronic_permittivity": 2.46, "ionic_permittivity": 2.23, "refractive_index": 1.57, "principal_refractive_indices": [1.559, 1.565, 1.585], "birefringence": 0.026, "reflectance_below_the_gap": 0.049, "electronic_polarisability_Å3_per_formula_unit": 21.1, "static_permittivity_tensor": [[5.09, 0, -0.27], [0, 4.26, 0], [-0.27, 0, 4.73]], "electronic_permittivity_tensor": [[2.51, 0, -0.02], [0, 2.43, 0], [-0.02, 0, 2.45]], "born_charges_e": [{"site": "Ni", "mean": 2.49, "tensor": [[2.65, 0, 0.27], [0, 2.67, 0], [0.12, 0, 2.15]]}, {"site": "B", "mean": 2.74, "tensor": [[2.92, 0.1, 0.33], [0.29, 2.35, 0.33], [-0.85, -0.41, 2.96]]}, {"site": "S1", "mean": 3.65, "tensor": [[4.03, -0.03, -0.62], [-0.12, 3.37, 0.42], [0.13, 0.08, 3.53]]}, {"site": "S2", "mean": 3.81, "tensor": [[3.79, 0.09, -0.19], [-0.38, 3.74, -0.31], [0.33, -0.1, 3.9]]}, {"site": "O1", "mean": -1.02, "tensor": [[-0.94, 0.17, -0.05], [0.14, -1.15, 0.24], [-0.12, 0.28, -0.96]]}, {"site": "O2", "mean": -1.35, "tensor": [[-1.04, -0.54, -0.26], [-0.56, -1.93, -0.53], [-0.32, -0.6, -1.09]]}, {"site": "O3", "mean": -1.35, "tensor": [[-1.07, -0.52, -0.22], [-0.39, -1.8, -0.42], [-0.32, -0.62, -1.19]]}, {"site": "O4", "mean": -1.37, "tensor": [[-2.04, 0.7, 0.51], [0.43, -1.17, -0.17], [0.29, -0.23, -0.89]]}, {"site": "O5", "mean": -1.61, "tensor": [[-2.26, -1.09, 0.4], [-0.98, -1.44, 0.22], [0.64, 0.45, -1.14]]}, {"site": "O6", "mean": -1.54, "tensor": [[-2.63, 0.42, 0.3], [0.35, -1.02, 0], [0.45, 0.06, -0.98]]}, {"site": "O7", "mean": -1.61, "tensor": [[-0.88, -0.05, 0.01], [-0.02, -1.11, 0.49], [0.06, 0.68, -2.86]]}, {"site": "O8", "mean": -1.58, "tensor": [[-1.21, -0.1, -0.36], [-0.19, -1.17, -0.88], [-0.35, -0.68, -2.37]]}], "infrared_active_frequencies_cm-1": [58, 92, 102, 105, 116, 124, 140, 146, 156, 165, 185, 207, 219, 228, 231, 245, 279, 297, 305, 309, 322, 326, 372, 394, 412, 414, 427, 462, 483, 502, 514, 525, 546, 560, 567, 567, 593, 596, 601, 618, 625, 658, 702, 717, 851, 855, 881, 893, 901, 925, 945, 983, 1015, 1026, 1067, 1082, 1134, 1144, 1186, 1200, 1209, 1259, 1312, 1329, 1369, 1377], "permittivity_that_each_adds": [0.0, 0.01, 0.01, 0.0, 0.09, 0.0, 0.01, 0.0, 0.0, 0.04, 0.25, 0.19, 0.0, 0.02, 0.01, 0.05, 0.0, 0.02, 0.01, 0.03, 0.01, 0.03, 0.04, 0.0, 0.0, 0.01, 0.0, 0.0, 0.07, 0.02, 0.11, 0.0, 0.02, 0.1, 0.0, 0.01, 0.0, 0.02, 0.0, 0.0, 0.12, 0.04, 0.0, 0.01, 0.04, 0.04, 0.03, 0.27, 0.03, 0.02, 0.01, 0.0, 0.02, 0.14, 0.1, 0.02, 0.0, 0.01, 0.03, 0.0, 0.02, 0.0, 0.0, 0.07, 0.01, 0.01], "other_optical_frequencies_cm-1": [19, 56, 68, 70, 99, 110, 113, 127, 134, 141, 153, 160, 178, 190, 194, 206, 236, 248, 251, 273, 283, 284, 314, 339, 379, 379, 385, 416, 417, 434, 462, 469, 497, 503, 517, 528, 535, 540, 567, 572, 596, 600, 630, 638, 658, 690, 707, 845, 857, 875, 889, 918, 922, 972, 976, 990, 1012, 1025, 1084, 1091, 1104, 1183, 1196, 1249, 1267, 1315, 1331, 1374, 1376], "highest_polar_longitudinal_frequency_cm-1": 1422}, "structure": {"cell": {"a": 17.352, "b": 5.306, "c": 14.43, "beta": 125.8}, "sites": [["Ni", "4e", 0, 0.0917, 0.25], ["B", "8f", 0.2317, 0.2249, 0.1249], ["S", "8f", 0.1308, 0.0733, 0.6685], ["S", "8f", 0.1339, 0.4149, 0.9066], ["O", "8f", 0.0753, 0.289, 0.6092], ["O", "8f", 0.0767, 0.3628, 0.3737], ["O", "8f", 0.0852, 0.1767, 0.8709], ["O", "8f", 0.0938, 0.1043, 0.21], ["O", "8f", 0.15, 0.072, 0.0923], ["O", "8f", 0.1956, 0.447, 0.8641], ["O", "8f", 0.2036, 0.4196, 0.0366], ["O", "8f", 0.2333, 0.1431, 0.7693]], "relaxed_in": "r²SCAN+U (U = 2.4 eV on Ni)", "starting_structure": "a calculated one from the Open Quantum Materials Database"}, "ground_state": {"method": "r²SCAN+U", "program": "dft", "energy_above_hull_meV_per_atom": 0, "magnetic_order": "ferromagnetic", "kind_of_order_is_decided_in_this_method": false}, "notes_on_the_results": {"notes": ["Of the 2.23 that the ions add to the mean permittivity, 0.27 comes from the vibration at 893 cm⁻¹ (kinetic energy 72% O and 23% B), 0.25 from that at 185 cm⁻¹ (66% Ni and 31% O) and 0.19 from that at 207 cm⁻¹ (57% Ni, 30% O and 13% S). The polar vibrations' mean frequency, weighted by what each adds and taken over inverse squares, is 334 cm⁻¹. That leaves out those under 140 cm⁻¹, which together add only 0.10.", "The lowest optical vibration's kinetic energy is 83% O and 12% S, and the highest one's 57% O and 43% S.", "The lowest frequency is too near zero to tell whether the crystal would distort, since for such a vibration a real one under 20 cm⁻¹ can't be told from an imaginary one.", "The structure's symmetry forbids piezoelectricity.", "For comparison, the crystal was relaxed again and calculated wholly in PBEsol, with a U of 6.2 eV on Ni. Its volume there is 1.9% larger. Its gap on the k-mesh is then 3.88 eV. That gives a mean electronic permittivity of 2.61 and a static one of 4.92, with the lowest vibration at 30 cm⁻¹. That relaxation, and any run in PBEsol with phonons or Berry phases, count in this record's times, but not in its values.", "The remaining notes are on the crystal's structure and ground state.", "The magnetic order is undecided, since the lowest states are too close to rank with confidence.", "The gap depends on the order: in r²SCAN+U and on the same k-points, another state, with opposed spins and no net moment, has a gap that is 0.12 eV wider."]}, "run_times": {"this_property": ["r²SCAN+U finite-difference Γ-point phonons with their ground state (46 atoms, 20 k-points, spin-polarised): 37 min on 16 vCPUs (Intel Xeon).", "r²SCAN+U single point with Berry-phase polarisation, 70 runs (46 atoms, 5×5×5 k-mesh, spin-polarised): 83 s to 5.8 min each on 16 vCPUs, summing to 3.7 h.", "HSE06 single point (46 atoms, 5 k-points, spin-polarised): 23 s on 16 vCPUs (AMD EPYC).", "HSE06 DFPT permittivity and Born charges with their ground state (46 atoms, 5 k-points, further k-points of its own for the field's response, spin-polarised): 5.0 min on 32 vCPUs (Intel Xeon).", "PBEsol+U single point, 2 runs (46 atoms, spin-polarised): 7 s (20 k-points) and 44 s (108 k-points) on 16 vCPUs.", "PBEsol+U relaxation (46 atoms, 20 k-points, spin-polarised, 8 steps): 59 s on 16 vCPUs (Intel Xeon).", "PBEsol+U single point with band energies, 3 runs (46 atoms, 108 k-points, spin-polarised): from 36 s (bands at 30 k-points) to 1.8 min (bands at 62 k-points) on 16 vCPUs, summing to 3.0 min.", "PBEsol+U DFPT Γ-point phonons, permittivity and Born charges with their ground state (46 atoms, 20 k-points, further k-points of its own for the field's response, spin-polarised): 14 min on 16 vCPUs (Intel Xeon).", "Together these used 77 vCPU-hours."]}}